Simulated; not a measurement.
{"formula": "CdTe", "space_group": "F-43m", "property": "an insulator's quasiparticle gap, as photoemission measures it", "method": {"name": "a repeat of G₀W₀, starting from the crystal as relaxed in r²SCAN+rVV10", "program": "VASP 6.6.1", "settings": {"start": "r²SCAN"}, "as_run": ["G₀W₀ was repeated only on a coarser k-mesh and with the smaller bases, with no estimate of the repeat's own error. The corrections for finer meshes and for the largest basis are our DFT code's in both results, and are unchecked."], "by_quantity": ["band gap, least direct gap: G₀W₀ from r²SCAN"], "the_first_calculation_in_general": "One step of many-body perturbation theory corrects a starting functional's band edges for screened exchange and correlation. Excitons, phonons and spin–orbit coupling, which usually lower absorption edges, are left out. Started from r²SCAN it averaged 0.1 eV above 24 simple solids' measured gaps, and started from HSE06 0.3, scattering by 0.2. From r²SCAN, shallow filled d levels left gaps too narrow, by 1.4 eV in CuCl and 0.5 in ZnO, probably partly because our basis is incomplete. Our DFT code calculates the quasiparticle levels. Our own scripts extrapolate them in plane waves and k-points, interpolate the corrections onto the crystal's denser bands, and for heavy atoms may estimate spin–orbit coupling from its effect in r²SCAN."}, "notes": ["VASP repeated G₀W₀ from r²SCAN on the ground state's structure, with its own PAW files, on 64 k-points. VASP also repeated the runs that extrapolate the basis, up to a cutoff of 400 eV in the screening, on a coarse mesh. The corrections for finer meshes and higher cutoffs are our DFT code's."], "caution": "Some of these results are doubtful; see the notes after them.", "values": {"band_gap_by_G₀W₀_from_r²SCAN_in_eV": 1.83, "least_direct_gap_by_G₀W₀_from_r²SCAN_in_eV": 1.83, "excess_of_the_least_direct_gap_over_the_band_gap_by_G₀W₀_from_r²SCAN_in_eV": 0}, "structure": {"cell": {"a": 6.52}, "sites": [["Cd", "4a", 0, 0, 0], ["Te", "4c", 0.25, 0.25, 0.25]], "relaxed_in": "r²SCAN+rVV10", "starting_structure": "a measured one from the Crystallography Open Database"}, "notes_on_the_results": {"notes": ["Band gap by G₀W₀: 1.83 eV with VASP's runs in place of those of our DFT code, against 1.80 from our DFT code alone.", "G₀W₀ was repeated only on a coarser k-mesh and with the smaller bases, with no estimate of the repeat's own error. The corrections for finer meshes and for the largest basis are our DFT code's in both results, and are unchecked."]}, "run_times": {"this_calculation": ["VASP, G₀W₀@r²SCAN quasiparticle energies with their ground state, 4 runs (2 atoms): from 39 s (2×2×2 k-mesh, 176 bands, 100 eV screening cutoff) to 6.5 min (2×2×2 k-mesh, 1,280 bands, 400 eV screening cutoff) on 16 vCPUs (AMD EPYC), summing to 10 min."]}}